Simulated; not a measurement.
{"formula": "Mg2C3", "space_group": "C2/m", "property": "Seebeck coefficient against doping and temperature", "of": {"carriers": "electrons"}, "method": {"name": "Boltzmann equation at a constant relaxation time, on r²SCAN's bands with spin–orbit coupling", "program": "The DFT code and BoltzTraP2 26.3.1"}, "notes": ["BoltzTraP2 interpolated the bands from 616 k-points that symmetry leaves distinct, and misses further points near the edges by about 1 meV.", "Each mass is that of one parabolic band with as many electrons and the same conductivity or Seebeck coefficient.", "The values without an axis are for grains of all orientations side by side. In so low a symmetry the axes are the conductivity's principal ones, which are found anew at each doping and temperature.", "While one sign of carrier conducts, the coefficient depends on how the relaxation time changes with energy, and not on its length. The second set of values has scattering in proportion to the density of states, which in doped crystals missed measurements by more, nearly always falling short, and sometimes had the wrong sign.", "Doping only moves the Fermi level in the static crystal's bands, which is crude at 10²¹ per cm³. Phonon drag and polarons are left out, and whether the crystal can be so doped or so heated isn't calculated.", "The remaining notes are on the crystal's structure and ground state.", "The gap in r²SCAN is typically 20 to 30% too narrow, by our tests."], "caution": "Some of these results are doubtful; see the notes after them.", "structure": {"cell": {"a": 4.773, "b": 4.678, "c": 5.012, "beta": 104.31}, "sites": [["Mg", "4i", 0.3083, 0, 0.6984], ["C", "2a", 0, 0, 0], ["C", "4i", 0.1957, 0, 0.2386]], "relaxed_in": "r²SCAN", "starting_structure": "a calculated one from the Materials Cloud three-dimensional crystals database, as copied in the data set Massive Atomic Diversity"}, "values": {"net_doping_per_cm3": [1e+18, 1e+19, 1e+20, 1e+21], "seebeck_coefficient_microvolt_per_K": {"300 K": [-414, -225, -104, -44], "600 K": [-555, -361, -198, -89], "900 K": [-650, -454, -270, -131]}, "seebeck_coefficient_with_scattering_by_density_of_states_microvolt_per_K": {"300 K": [-353, -166, -9, -7], "600 K": [-448, -252, -77, -17], "900 K": [-521, -324, -139, -36]}, "seebeck_coefficient_by_axis_microvolt_per_K": {"best conducting": {"300 K": [-412, -223, -96, -32], "600 K": [-541, -347, -181, -72], "900 K": [-629, -432, -249, -118]}, "second": {"300 K": [-413, -224, -97, -66], "600 K": [-550, -356, -193, -114], "900 K": [-650, -454, -272, -148]}, "third": {"300 K": [-436, -252, -166, -50], "600 K": [-640, -446, -273, -98], "900 K": [-722, -524, -331, -140]}}, "conductivity_over_relaxation_time_1e18_per_ohm_m_s": {"300 K": [0.077, 0.76, 6.6, 39], "600 K": [0.062, 0.62, 5.5, 36], "900 K": [0.049, 0.49, 4.6, 34]}, "conductivity_over_relaxation_time_by_axis_1e18_per_ohm_m_s": {"best conducting": {"300 K": [0.16, 1.6, 13, 63], "600 K": [0.13, 1.2, 10, 57], "900 K": [0.09, 0.89, 8.1, 53]}, "second": {"300 K": [0.05, 0.49, 4.1, 31], "600 K": [0.039, 0.38, 3.3, 30], "900 K": [0.03, 0.3, 2.8, 29]}, "third": {"300 K": [0.018, 0.18, 2.2, 22], "600 K": [0.023, 0.24, 2.6, 22], "900 K": [0.027, 0.27, 2.8, 21]}}, "undoped_seebeck_coefficient_microvolt_per_K": {"900 K": -488}, "undoped_seebeck_coefficient_with_scattering_by_density_of_states_microvolt_per_K": {"900 K": -902}, "undoped_seebeck_coefficient_by_axis_microvolt_per_K": {"best conducting": {"900 K": -523}, "second": {"900 K": -498}, "third": {"900 K": -374}}, "undoped_conductivity_over_relaxation_time_1e18_per_ohm_m_s": {"900 K": 9.2e-05}, "undoped_conductivity_over_relaxation_time_by_axis_1e18_per_ohm_m_s": {"best conducting": {"900 K": 0.00016}, "second": {"900 K": 5.6e-05}, "third": {"900 K": 5.6e-05}}, "undoped_carriers_of_each_sign_per_cm3": {"900 K": 1400000000000000.0}, "fermi_level_above_the_conduction_band_bottom_eV": {"300 K": [-0.06, 0.01, 0.12, 0.3], "600 K": [-0.19, -0.07, 0.07, 0.28], "900 K": [-0.36, -0.18, 0.01, 0.26]}, "conductivity_mass_in_electron_masses": {"300 K": [0.36, 0.37, 0.43, 0.72], "600 K": [0.45, 0.46, 0.51, 0.77], "900 K": [0.58, 0.58, 0.62, 0.82]}, "seebeck_mass_in_electron_masses": {"300 K": [0.54, 0.55, 0.81, 1.5], "600 K": [0.81, 0.83, 1.0, 1.6], "900 K": [1.1, 1.1, 1.2, 1.7]}, "highest_power_factor_over_relaxation_time_1e10_W_per_m_K2_s": {"300 K": 10, "600 K": 30, "900 K": 59}, "doping_at_that_power_factor_per_cm3": {"300 K": 4e+20, "600 K": 6e+20, "900 K": 1e+21}, "seebeck_coefficient_at_that_power_factor_microvolt_per_K": {"300 K": -74, "600 K": -114, "900 K": -131}, "with_a_coefficient_of_at_least_100_microvolt_per_K": {"highest_power_factor_over_relaxation_time_1e10_W_per_m_K2_s": {"300 K": 7.6}, "doping_at_that_power_factor_per_cm3": {"300 K": 1e+20}, "seebeck_coefficient_at_that_power_factor_microvolt_per_K": {"300 K": -101}}, "gap_of_these_bands_eV": 1.86}, "ground_state": {"method": "r²SCAN", "program": "dft", "energy_above_hull_meV_per_atom": 112, "magnetic_order": "none"}, "notes_on_the_results": {"notes": ["The bands have a gap of 1.86 eV, against a gap of 1.86 eV without spin–orbit coupling.", "Within 0.3 eV of their bottom, the conduction bands have minima at the zone-boundary point k = (0, 1, 0) (one valley) and at a point near k = (0.94, 0.01, −0.69) (2 valleys, 0.14 eV higher). Here k is in the reciprocal axes of the conventional cell. Valleys with a barrier of under 15 meV between them count as one.", "The undoped values hang on the gap, and the coefficient above all on the assumption that electrons and holes have the same relaxation time. At 900 K they hold only for a perfect crystal, since a real one's defects can outnumber so few carriers. At 900 K the coefficient can be tens of μV/K off, since the sums count no state over 18 kT from the Fermi level. At 300 and 600 K the gap is too wide for the sums to give them.", "The highest power factor is sought among the dopings of 10¹⁷ to 10²¹ per cm³ that give the coefficient the carriers' own sign, and leave the Fermi level within 0.5 eV of the gap. At 900 K it is still rising at one of those limits. At 300 K its coefficient is under 100 μV/K in size, so the carriers' own conduction of heat would leave a poor thermoelectric.", "The remaining notes are on the crystal's structure and ground state.", "Another structure of this formula, one from the Materials Project in space group Pnnm, lies 53 meV per atom below the crystal."], "on_the_method": {"known_error": "In our only tests with gaps over 1 eV in r²SCAN, on three oxides and TiCoSb, whose gaps reach 2.2 eV, it fell short of all 14 measured coefficients, typically by a third."}}, "run_times": {"this_property": ["r²SCAN+SOC single point with band energies, 3 runs (5 atoms, 192 k-points): from 6 s (bands at 199 k-points) to 6 s (bands at 151 k-points) on 16 vCPUs (AMD EPYC), summing to 18 s.", "BoltzTraP2, band interpolation and Boltzmann transport (5 atoms, 4 bands, 616 irreducible k-points): 18 s on 4 vCPUs (Intel Xeon).", "BoltzTraP2, band interpolation and search for valleys (5 atoms, 4 bands, 616 irreducible k-points): 12 s on 4 vCPUs (Intel Xeon).", "Together these used 6.8 vCPU-minutes."]}}